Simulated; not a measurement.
{"formula": "Sn2P2S6", "space_group": "P2_1/c", "property": "Seebeck coefficient against doping and temperature", "of": {"carriers": "holes"}, "method": {"name": "Boltzmann equation at a constant relaxation time, on r²SCAN's bands with spin–orbit coupling", "program": "The DFT code and BoltzTraP2 26.3.1", "known_error": "In our only tests with gaps over 1 eV in r²SCAN, on three oxides and TiCoSb, whose gaps reach 2.2 eV, it fell short of all 14 measured coefficients, typically by a third. Our checks add no k-points between the lines that a note describes, so a value can occasionally be off by several times what they show, above all where many bands cross near an edge, as in a supercell."}, "notes": ["Each mass is that of one parabolic band with as many holes and the same conductivity or Seebeck coefficient.", "The values without an axis are for grains of all orientations side by side. In so low a symmetry the axes are the conductivity's principal ones, which are found anew at each doping and temperature.", "While one sign of carrier conducts, the coefficient depends on how the relaxation time changes with energy, and not on its length. The second set of values has scattering in proportion to the density of states, which in doped crystals missed measurements by more, nearly always falling short, and sometimes had the wrong sign.", "The highest power factor is sought among the dopings of 10¹⁷ to 10²¹ per cm³ that give the coefficient the carriers' own sign, and leave the Fermi level within 0.5 eV of the gap.", "Doping only moves the Fermi level in the static crystal's bands, which is crude at 10²¹ per cm³. Phonon drag and polarons are left out, and whether the crystal can be so doped or so heated isn't calculated.", "The remaining notes are on the crystal's structure and ground state.", "A real form can lie above another if it is made at high pressure or temperature. DFT can also misrank two forms, as r²SCAN puts rutile above anatase, and hcp Co above bcc.", "The gap in r²SCAN is typically 20 to 30% too narrow, by our tests."], "caution": "The crystal's structure or ground state is in some doubt; see the notes after the results.", "structure": {"cell": {"a": 6.575, "b": 7.657, "c": 11.508, "beta": 123.83}, "sites": [["Sn", "4e", 0.2397, 0.1491, 0.2832], ["P", "4e", 0.1243, 0.605, 0.0711], ["S", "4e", 0.097, 0.2024, 0.94], ["S", "4e", 0.2986, 0.6871, 0.9792], ["S", "4e", 0.3538, 0.0008, 0.7625]], "relaxed_in": "r²SCAN", "starting_structure": "a calculated one from the Materials Project"}, "values": {"net_doping_per_cm3": [1e+18, 1e+19, 1e+20, 1e+21], "seebeck_coefficient_microvolt_per_K": {"300 K": [596, 398, 206, 66], "600 K": [684, 486, 290, 113], "900 K": [728, 530, 333, 142]}, "seebeck_coefficient_with_scattering_by_density_of_states_microvolt_per_K": {"300 K": [558, 360, 165, 4], "600 K": [629, 431, 234, 56], "900 K": [677, 479, 282, 94]}, "seebeck_coefficient_by_axis_microvolt_per_K": {"best conducting": {"300 K": [594, 396, 203, 66], "600 K": [679, 481, 285, 107], "900 K": [720, 522, 324, 131]}, "second": {"300 K": [592, 394, 201, 55], "600 K": [676, 478, 282, 106], "900 K": [725, 527, 330, 143]}, "third": {"300 K": [630, 432, 238, 94], "600 K": [724, 526, 329, 146], "900 K": [766, 567, 370, 176]}}, "conductivity_over_relaxation_time_1e18_per_ohm_m_s": {"300 K": [0.031, 0.31, 3.0, 21], "600 K": [0.023, 0.23, 2.2, 17], "900 K": [0.017, 0.17, 1.7, 14]}, "conductivity_over_relaxation_time_by_axis_1e18_per_ohm_m_s": {"best conducting": {"300 K": [0.054, 0.54, 5.2, 36], "600 K": [0.04, 0.4, 3.8, 29], "900 K": [0.029, 0.29, 2.8, 22]}, "second": {"300 K": [0.029, 0.29, 2.8, 18], "600 K": [0.021, 0.21, 2.0, 15], "900 K": [0.015, 0.15, 1.5, 12]}, "third": {"300 K": [0.0085, 0.086, 0.88, 8.9], "600 K": [0.0087, 0.087, 0.87, 8.2], "900 K": [0.0079, 0.078, 0.78, 7.2]}}, "undoped_seebeck_coefficient_microvolt_per_K": {"900 K": -491}, "undoped_seebeck_coefficient_with_scattering_by_density_of_states_microvolt_per_K": {"900 K": -954}, "undoped_seebeck_coefficient_by_axis_microvolt_per_K": {"best conducting": {"900 K": -670}, "second": {"900 K": -384}, "third": {"900 K": null}}, "undoped_conductivity_over_relaxation_time_1e18_per_ohm_m_s": {"900 K": 5.4e-05}, "undoped_conductivity_over_relaxation_time_by_axis_1e18_per_ohm_m_s": {"best conducting": {"900 K": 0.00011}, "second": {"900 K": 2.8e-05}, "third": {"900 K": 2.5e-05}}, "undoped_carriers_of_each_sign_per_cm3": {"900 K": 910000000000000.0}, "fermi_level_below_the_valence_band_top_eV": {"300 K": [-0.12, -0.06, 0.01, 0.13], "600 K": [-0.3, -0.18, -0.06, 0.1], "900 K": [-0.51, -0.33, -0.15, 0.06]}, "conductivity_mass_in_electron_masses": {"300 K": [0.92, 0.92, 0.95, 1.3], "600 K": [1.2, 1.2, 1.3, 1.6], "900 K": [1.6, 1.6, 1.7, 2.0]}, "seebeck_mass_in_electron_masses": {"300 K": [2.2, 2.2, 2.2, 2.3], "600 K": [2.2, 2.2, 2.2, 2.1], "900 K": [2.1, 2.1, 2.0, 1.9]}, "highest_power_factor_over_relaxation_time_1e10_W_per_m_K2_s": {"300 K": 13, "600 K": 26, "900 K": 30}, "doping_at_that_power_factor_per_cm3": {"300 K": 2e+20, "600 K": 4e+20, "900 K": 6e+20}, "seebeck_coefficient_at_that_power_factor_microvolt_per_K": {"300 K": 154, "600 K": 173, "900 K": 185}, "gap_of_these_bands_eV": 1.99}, "ground_state": {"method": "r²SCAN", "program": "dft", "energy_above_hull_meV_per_atom": 7, "magnetic_order": "none"}, "notes_on_the_results": {"notes": ["The bands have a gap of 1.99 eV, against a gap of 2.02 eV without spin–orbit coupling.", "Within 0.3 eV of their top, the valence bands have maxima at a point near k = (0.13, 0.33, −0.18) (2 valleys). Here k is in the reciprocal axes of the conventional cell. Valleys with a barrier of under 15 meV between them count as one. Where two bands cross, the interpolation can make the crossing look like a valley.", "The sums count the calculated bands' states within 1.2 eV of the band edges, with BoltzTraP2's limit on the Fermi function's argument (fd._FD_XMAX) set to 60. For the second set, our script finds the mean squared velocity at each energy in bins of 0.005 meV, on up to eight randomly shifted k-meshes.", "BoltzTraP2 interpolated the bands from 2,169 k-points that symmetry leaves distinct, and misses further points near the edges by about 1 meV. The crystal's lattice planes lie up to 9.6 Å apart, so each k-point near a band edge was put on a line of 16 across the zone, at right angles to those planes. As a check, the sums were repeated with lines of half as many, and with a Fourier series that is smoother from one line to the next, each time with other random shifts. That changes the given tables of Seebeck coefficients and conductivities by 3% or less, with a coefficient's size taken as at least 86 μV/K and at most 500. Any that it changes by over 5%, or doesn't give, is null, as is an axis's coefficient wherever its conductivity is. So is any mass or power factor that rests on one, or itself changes by over 10%, or whose best doping isn't settled.", "The undoped values hang on the gap, and the coefficient above all on the assumption that electrons and holes have the same relaxation time. At 900 K they hold only for a perfect crystal, since a real one's defects can outnumber so few carriers. At 300 and 600 K so few carriers cross the gap that they aren't given.", "The remaining notes are on the crystal's structure and ground state.", "The crystal lies 7 meV per atom above another structure of this formula, a measured one (COD 7222638) in space group Pc."]}, "run_times": {"this_property": ["r²SCAN+SOC single point with band energies, 4 runs (20 atoms, 24 k-points): from 31 s (bands at 28 k-points) to 1.9 min (bands at 165 k-points) on 16 vCPUs (AMD EPYC), summing to 5.8 min.", "r²SCAN+SOC single point with band energies, 8 runs (20 atoms, 24 k-points): from 2.5 min (bands at 220 k-points) to 6.9 min (bands at 221 k-points) on 16 vCPUs (Intel Xeon), summing to 37 min.", "BoltzTraP2, band interpolation and Boltzmann transport, 3 runs (20 atoms, 16 bands): from 16 s (1,093 irreducible k-points) to 47 s (2,169 irreducible k-points) on 4 vCPUs (AMD EPYC), summing to 96 s.", "BoltzTraP2, band interpolation and search for valleys (20 atoms, 16 bands, 413 irreducible k-points): 3 s on 4 vCPUs (AMD EPYC).", "Together these used 11 vCPU-hours."]}}